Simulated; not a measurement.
{"material": "phosphorene on PtSe₂", "family": "stacked monolayers of unlike semiconductors", "design": {"first": "PtSe2", "second": "phosphorene"}, "what": "The band offsets of one monolayer on another. The barrier for an electron is the second sheet's conduction edge less the first's, and for a hole the first's valence edge less the second's. Where a sheet's two faces are of different elements, the one named last faces the other sheet. A polar sheet's free structure may be given either way up. No sheet's stability was tested. Structures are Cartesian, in Å.", "method": "Each free sheet is relaxed in r²SCAN+rVV10 within its structure type, after a rough relaxation in PBEsol. Its band edges against the vacuum are HSE06's, with r²SCAN's shift by spin–orbit coupling. A slightly strained common cell, relaxed in r²SCAN+rVV10, adds the dipole that joining makes. It stands for a twisted or incommensurate stack, on which the spacing and binding depend. The sheets' mixing of states and screening of each other are left out, as are excitons, and an alloy is one ordered cell. All is in VASP, without spin polarisation.", "check_against_measurements": {"summary": "No barrier for electrons was scored against a measurement in this family. Five between dichalcogenides of Mo, W or Pt were missed by 0.07 eV on average (Baranowski 2017, Li 2021, Catanzaro 2023, Zhao 2024, Zhang 2025). The one that was found for another sheet, from MoS₂ into BN, is converted from two measurements for holes that disagree (Xing 2020, Huberich 2026), and the calculation is 1.3 eV under their mean. The barrier for holes failed its check, mostly through doubtful measurements that it missed by up to 2.8 eV, as from WSe₂ into SnS₂ (Zribi 2019). It was 0.4 to 0.5 eV too small into BN from three dichalcogenides (Ulstrup 2019, Sushko 2020, Magorrian 2022), and 0.4 too large from MoSe₂ into PbI₂ (Xiao 2020). From WS₂ into GaS it is 0.97 eV, against 0.58 for stoichiometric GaS and 0.92 for a sulphur-poor film (Lu 2021). The least change below is a guess from those misses. No binding energy was checked.", "properties": {"barrier for electrons": {"bar": "unchecked", "least_change_taken_as_resolved": "0.6 eV"}}, "failed": {"barrier for holes": "an error in a change of 1.12 eV, against a bar of 0.35 and 1.07 for predicting no change, mostly through three doubtful measurements among nine"}}, "caution": "Some of these results are doubtful; see the notes after them.", "first": {"name": "PtSe2", "formula": "PtSe2", "structure_type": "octahedra, like CdI₂", "edges_against_the_facing_vacuum_eV": {"r2SCAN": {"valence": -5.928, "conduction": -4.34}, "HSE06": {"valence": -6.099, "conduction": -4.167}, "HSE06_with_spin_orbit_shift": {"valence": -5.895, "conduction": -4.154}}, "edges_in_this_cell's_zone": ["Γ", "0.49 Å⁻¹ from Γ"], "gap_eV": 1.741, "least_direct_gap_eV": 2.075, "vacuum_rise_from_far_to_facing_side_eV": 0.0, "before_relaxing": {"symbols": ["Se", "Pt", "Se"], "cell": [[3.6608, 0.0, 0.0], [-1.8304, 3.170346, 0.0], [0.0, 0.0, 16.888908]], "positions": [[-0.0, 2.113564, 7.0], [0.0, 0.0, 8.444454], [1.8304, 1.056782, 9.888908]]}, "relaxed": {"symbols": ["Se", "Pt", "Se"], "cell": [[3.688999, 0.0, 0.0], [-1.844499, 3.194767, 0.0], [0.0, 0.0, 16.65252]], "positions": [[-0.0, 2.129845, 7.0], [-0.0, 0.0, 8.32626], [1.844499, 1.064922, 9.65252]]}}, "second": {"name": "phosphorene", "formula": "P", "structure_type": "puckered, like black phosphorus", "edges_against_the_facing_vacuum_eV": {"r2SCAN": {"valence": -5.189, "conduction": -4.121}, "HSE06": {"valence": -5.442, "conduction": -3.887}, "HSE06_with_spin_orbit_shift": {"valence": -5.441, "conduction": -3.887}}, "edges_in_this_cell's_zone": ["0.09 Å⁻¹ from Γ", "Γ"], "gap_eV": 1.554, "least_direct_gap_eV": 1.555, "vacuum_rise_from_far_to_facing_side_eV": 0.0, "before_relaxing": {"symbols": ["P", "P", "P", "P"], "cell": [[3.2956, 0.0, 0.0], [0.0, 4.5368, 0.0], [0.0, 0.0, 16.0972]], "positions": [[0.0, 0.362944, 9.0972], [1.6478, 1.905456, 9.0972], [1.6478, 2.631344, 7.0], [0.0, -0.362944, 7.0]]}, "relaxed": {"symbols": ["P", "P", "P", "P"], "cell": [[3.280529, 0.0, 0.0], [0.0, 4.582374, 0.0], [0.0, 0.0, 16.082284]], "positions": [[0.0, 0.414175, 9.082284], [1.640265, 1.877012, 9.082284], [1.640265, 2.705361, 7.0], [0.0, 4.168199, 7.0]]}}, "alignment": "type II, with electrons in PtSe₂ and holes in phosphorene, 1.33 eV apart", "barriers_from_first_into_second_eV": {"electron": 0.229, "hole": -0.416}, "stack": {"principal_strains": [[0.0085, 0.0017], [-0.0017, -0.0083]], "spacing_A": 3.382, "rigid_binding_meV_per_A2": 18.42, "rise_of_second_sheet_by_the_dipole_eV": -0.038, "before_relaxing": {"symbols": ["Se", "Pt", "Se", "Se", "Pt", "Se", "Se", "Pt", "Se", "Se", "Pt", "Se", "Se", "Pt", "Se", "Se", "Pt", "Se", "Se", "Pt", "Se", "Se", "Pt", "Se", "Se", "Pt", "Se", "Se", "Pt", "Se", "Se", "Pt", "Se", "Se", "Pt", "Se", "Se", "Pt", "Se", "Se", "Pt", "Se", "Se", "Pt", "Se", "P", "P", "P", "P", "P", "P", "P", "P", "P", "P", "P", "P", "P", "P", "P", "P", "P", "P", "P", "P", "P", "P", "P", "P", "P", "P", "P", "P", "P", "P", "P", "P", "P", "P", "P", "P", "P", "P", "P", "P", "P", "P", "P", "P", "P", "P", "P", "P"], "cell": [[9.800965, 0.0, 0.0], [-3.382699, 18.221757, 0.0], [0.0, 0.0, 22.082804]], "positions": [[4.205642, 0.809855, 7.0], [6.308464, 1.214784, 8.32626], [4.918784, 2.834495, 9.65252], [3.529102, 4.454207, 7.0], [5.631924, 4.859135, 8.32626], [4.242244, 6.478846, 9.65252], [0.71314, 2.024639, 7.0], [2.815962, 2.429568, 8.32626], [1.426282, 4.049279, 9.65252], [4.315445, 17.816828, 7.0], [0.0, 0.0, 8.32626], [8.411285, 1.619711, 9.65252], [2.852563, 8.098558, 7.0], [4.955384, 8.503486, 8.32626], [3.565704, 10.123198, 9.65252], [0.036601, 5.668991, 7.0], [2.139422, 6.073919, 8.32626], [0.749742, 7.69363, 9.65252], [7.021604, 3.239423, 7.0], [-0.67654, 3.644351, 8.32626], [7.734746, 5.264062, 9.65252], [2.176023, 11.742909, 7.0], [4.278845, 12.147838, 8.32626], [2.889165, 13.767549, 9.65252], [-0.639939, 9.313342, 7.0], [1.462883, 9.71827, 8.32626], [0.073203, 11.337981, 9.65252], [6.345064, 6.883774, 7.0], [-1.353079, 7.288703, 8.32626], [7.058206, 8.908414, 9.65252], [1.499483, 15.387261, 7.0], [3.602305, 15.792189, 8.32626], [2.212625, 17.4119, 9.65252], [-1.316479, 12.957693, 7.0], [0.786343, 13.362622, 8.32626], [-0.603337, 14.982333, 9.65252], [5.668525, 10.528126, 7.0], [-2.029619, 10.933054, 8.32626], [6.381666, 12.552765, 9.65252], [-1.993018, 16.602045, 7.0], [0.109803, 17.006973, 8.32626], [2.102822, 0.404927, 9.65252], [4.991985, 14.172477, 7.0], [-2.706159, 14.577405, 8.32626], [5.705126, 16.197116, 9.65252], [0.307385, 0.581741, 13.00052], [1.931646, 2.035979, 13.00052], [1.926416, 2.859459, 15.082804], [0.283687, 4.313699, 15.082804], [0.278458, 5.13718, 13.00052], [1.902718, 6.591418, 13.00052], [1.897489, 7.414898, 15.082804], [0.25476, 8.869138, 15.082804], [0.24953, 9.692619, 13.00052], [1.87379, 11.146857, 13.00052], [1.868561, 11.970337, 15.082804], [0.225832, 13.424577, 15.082804], [0.220603, 14.248058, 13.00052], [1.844863, 15.702297, 13.00052], [1.839634, 16.525777, 15.082804], [0.196904, 17.980016, 15.082804], [3.574374, 0.581741, 13.00052], [5.198634, 2.035979, 13.00052], [5.193405, 2.859459, 15.082804], [3.550676, 4.313699, 15.082804], [3.545446, 5.13718, 13.00052], [5.169706, 6.591418, 13.00052], [5.164477, 7.414898, 15.082804], [3.521748, 8.869138, 15.082804], [3.516519, 9.692619, 13.00052], [5.140779, 11.146857, 13.00052], [5.13555, 11.970337, 15.082804], [3.49282, 13.424577, 15.082804], [3.487591, 14.248058, 13.00052], [5.111851, 15.702297, 13.00052], [5.106622, 16.525777, 15.082804], [3.463893, 17.980016, 15.082804], [6.841362, 0.581741, 13.00052], [8.465622, 2.035979, 13.00052], [8.460393, 2.859459, 15.082804], [6.817664, 4.313699, 15.082804], [6.812435, 5.13718, 13.00052], [8.436695, 6.591418, 13.00052], [8.431466, 7.414898, 15.082804], [6.788736, 8.869138, 15.082804], [6.783507, 9.692619, 13.00052], [-1.393198, 11.146857, 13.00052], [-1.398427, 11.970337, 15.082804], [6.759809, 13.424577, 15.082804], [6.75458, 14.248058, 13.00052], [-1.422125, 15.702297, 13.00052], [-1.427355, 16.525777, 15.082804], [6.730881, 17.980016, 15.082804]]}, "relaxed": {"symbols": ["Se", "Pt", "Se", "Se", "Pt", "Se", "Se", "Pt", "Se", "Se", "Pt", "Se", "Se", "Pt", "Se", "Se", "Pt", "Se", "Se", "Pt", "Se", "Se", "Pt", "Se", "Se", "Pt", "Se", "Se", "Pt", "Se", "Se", "Pt", "Se", "Se", "Pt", "Se", "Se", "Pt", "Se", "Se", "Pt", "Se", "Se", "Pt", "Se", "P", "P", "P", "P", "P", "P", "P", "P", "P", "P", "P", "P", "P", "P", "P", "P", "P", "P", "P", "P", "P", "P", "P", "P", "P", "P", "P", "P", "P", "P", "P", "P", "P", "P", "P", "P", "P", "P", "P", "P", "P", "P", "P", "P", "P", "P", "P", "P"], "cell": [[9.800965, 0.0, 0.0], [-3.382699, 18.221757, 0.0], [0.0, 0.0, 22.1263]], "positions": [[4.205334, 0.80231, 7.001601], [6.305876, 1.214767, 8.318332], [4.913952, 2.841912, 9.632962], [3.530705, 4.448287, 7.00376], [5.631432, 4.860366, 8.319486], [4.234709, 6.483339, 9.633491], [0.71337, 2.024109, 7.000819], [2.815266, 2.42977, 8.318166], [1.430285, 4.051866, 9.640827], [4.315274, 17.813126, 7.00197], [0.002095, 0.000397, 8.313794], [8.410982, 1.617578, 9.629498], [2.852716, 8.09545, 7.003406], [4.956268, 8.505005, 8.320526], [3.566815, 10.136983, 9.631032], [0.03945, 5.661184, 7.0], [2.136841, 6.073479, 8.31941], [0.74452, 7.695415, 9.641265], [7.023786, 3.237947, 7.002525], [9.128027, 3.646097, 8.322324], [7.738287, 5.276041, 9.631176], [2.179314, 11.739188, 7.001383], [4.281747, 12.151634, 8.317568], [2.88146, 13.771884, 9.631986], [-0.635817, 9.310237, 7.000493], [1.461953, 9.718877, 8.322063], [0.071971, 11.34342, 9.636298], [6.344031, 6.882559, 7.000948], [-1.350196, 7.290326, 8.311396], [7.062376, 8.906331, 9.632157], [1.500791, 15.385303, 7.003695], [3.601576, 15.794019, 8.322591], [2.209391, 17.421821, 9.642345], [-1.319335, 12.949699, 7.000204], [0.786431, 13.363155, 8.314465], [-0.602695, 14.983666, 9.631253], [5.670026, 10.523955, 7.00445], [-2.030167, 10.931927, 8.319867], [6.38188, 12.556004, 9.641454], [-1.989415, 16.596498, 7.001011], [0.110873, 17.00808, 8.322597], [2.097911, 0.409969, 9.636856], [4.994441, 14.172739, 7.001404], [-2.705956, 14.575623, 8.318567], [5.711373, 16.202976, 9.63157], [0.298764, 0.572844, 13.006989], [1.936545, 2.041716, 13.005331], [1.923869, 2.853726, 15.10205], [0.289376, 4.318252, 15.10757], [0.271824, 5.132607, 13.011173], [1.908683, 6.597799, 13.011311], [1.891409, 7.409084, 15.107406], [0.254409, 8.873104, 15.101918], [0.242986, 9.688511, 13.005882], [1.88334, 11.154073, 13.004869], [1.865516, 11.962713, 15.103904], [0.231685, 13.430418, 15.109915], [0.216508, 14.231849, 13.01428], [1.849214, 15.70177, 13.011722], [1.833894, 16.521049, 15.10346], [0.198145, 17.985521, 15.106964], [3.576442, 0.572574, 13.013123], [5.207806, 2.042348, 13.032028], [5.192573, 2.854168, 15.122401], [3.558011, 4.317217, 15.105445], [3.546358, 5.127707, 13.008181], [5.179393, 6.602265, 13.020901], [5.15761, 7.407451, 15.118488], [3.522282, 8.874934, 15.123612], [3.511864, 9.671171, 13.027211], [5.140013, 11.151679, 13.011874], [5.131797, 11.96382, 15.105431], [3.496866, 13.428385, 15.124093], [3.490318, 14.236171, 13.034786], [5.110547, 15.713489, 13.037612], [5.102267, 16.520357, 15.1263], [3.466506, 17.984191, 15.106166], [6.843223, 0.57554, 13.012839], [8.469568, 2.056207, 13.028247], [8.458572, 2.852596, 15.12383], [6.824481, 4.318705, 15.120852], [6.804929, 5.120678, 13.023125], [8.434077, 6.600638, 13.008893], [-1.37678, 7.408509, 15.105019], [6.787776, 8.872745, 15.122741], [6.776632, 9.686927, 13.033096], [-1.396031, 11.159948, 13.015048], [-1.400512, 11.964664, 15.108863], [6.764802, 13.427736, 15.104232], [6.749933, 14.245866, 13.012562], [-1.418557, 15.715517, 13.015105], [-1.433363, 16.519518, 15.111044], [-3.068136, 17.986704, 15.105375]]}}, "notes_on_the_results": {"warnings": ["One barrier is too near zero for this method to settle the type of alignment."]}, "run_times": ["r²SCAN+rVV10 relaxation of a free sheet in VASP, on 9×9 k-points (3 atoms): 258 s on 16 vCPUs (Intel Xeon).", "r²SCAN and HSE06 bands of a free sheet in VASP, on 12×12 k-points (3 atoms): 101 s on 16 vCPUs (AMD EPYC).", "r²SCAN bands of a free sheet with spin–orbit coupling in VASP, on 24×24 k-points (3 atoms): 111 s on 16 vCPUs (AMD EPYC).", "r²SCAN+rVV10 relaxation of a free sheet in VASP, on 10×7 k-points (4 atoms): 327 s on 16 vCPUs (Intel Xeon).", "r²SCAN and HSE06 bands of a free sheet in VASP, on 14×10 k-points (4 atoms): 232 s on 16 vCPUs (AMD EPYC).", "r²SCAN bands of a free sheet with spin–orbit coupling in VASP, on 42×30 k-points (4 atoms): 852 s on 16 vCPUs (AMD EPYC).", "r²SCAN+rVV10 search for the stack's spacing in VASP, on 3×2 k-points (93 atoms): 2,945 s on 60 vCPUs (Intel Xeon).", "r²SCAN+rVV10 relaxation of the stack in VASP, on 3×2 k-points (93 atoms): 1,527 s on 60 vCPUs (AMD EPYC).", "r²SCAN+rVV10 energy and dipole of the stack in VASP, on 3×2 k-points (93 atoms): 455 s on 60 vCPUs (AMD EPYC).", "r²SCAN+rVV10 energy and dipole of the stack's lower sheet in VASP, on 3×2 k-points (45 atoms): 508 s on 60 vCPUs (AMD EPYC).", "r²SCAN+rVV10 energy and dipole of the stack's upper sheet in VASP, on 3×2 k-points (48 atoms): 379 s on 60 vCPUs (AMD EPYC)."]}